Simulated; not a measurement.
{"formula": "Tl2Ca4O6(CO3)", "space_group": "Imm2", "property": "band gap", "method": {"name": "HSE06, without phonons or spin–orbit coupling, but for the values that name the coupling", "program": "dft", "known_error": "In our tests on 150 semiconductors to which it gave 1 to 4 eV, HSE06 missed the measured gap by 0.3 eV on average, and was up to about 1 eV too narrow in ionic ones."}, "notes": ["The change that spin–orbit coupling makes to the gap is from HSE06 made self-consistent with it.", "Coordinates of k are in the reciprocal axes of the conventional cell."], "values": {"band_gap_eV": 2.52, "gap_type": "indirect", "valence_top_at": "zone-boundary point k = (0.5, 0, 0.5)", "conduction_bottom_at": "Γ", "least_direct_gap_eV": 3.75, "least_direct_gap_at": "Γ", "band_gap_with_spin_orbit_eV": 2.51, "least_direct_gap_with_spin_orbit_eV": 3.76}, "structure": {"cell": {"a": 4.833, "b": 18.202, "c": 4.775}, "sites": [["Tl", "4d", 0, 0.2537, 0], ["Ca", "4d", 0, 0.1087, 0.487], ["Ca", "4d", 0, 0.3919, 0.5034], ["C", "2a", 0, 0, 1.0093], ["O", "2a", 0, 0, 0.7402], ["O", "4c", 0.2285, 0, 0.1462], ["O", "4d", 0, 0.1378, 0.9948], ["O", "4d", 0, 0.2502, 0.4997], ["O", "4d", 0, 0.3712, 0.0025]], "relaxed_in": "r²SCAN", "starting_structure": "a calculated one from the Materials Project"}, "ground_state": {"method": "r²SCAN", "program": "dft", "energy_above_hull_meV_per_atom": 6, "band_gap_eV": 1.76, "band_gap_with_spin_orbit_eV": 1.76, "magnetic_order": "none"}, "run_times": {"this_property": ["HSE06 single point with band energies, 2 runs (16 atoms): 17 s (25 k-points, bands at 1 k-point) and 55 s (64 k-points, bands at 3 k-points) on 16 vCPUs (Intel Xeon).", "HSE06+SOC single point with band energies (16 atoms, 25 k-points, bands at 1 k-point): 3.5 min on 16 vCPUs (Intel Xeon).", "Together these used 75 vCPU-minutes."]}}